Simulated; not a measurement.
{"formula": "Li2SO4·H2O", "space_group": "P2_1", "property": "spontaneous polarisation and its reversal", "method": {"name": "r²SCAN, by the Berry phase along a path from a relaxed non-polar structure, at 0 K", "program": "The DFT code, with our own scripts for that structure, the path, the branch and the barrier", "known_error": "In our only test against measurement of a route that moves protons, the tilting of thiourea's molecules, the polarisation was 1.9 times the measured one, and in ice a route that passes them between molecules gave one opposite to the molecules' own dipoles."}, "notes": ["The polarisation by this route is the change from the reference, a non-polar structure halfway to the reversed crystal, on the one branch that the Berry phase follows over 7 points of a path from there to the crystal, which are interpolated and not relaxed. It is the charge that this route carries, and one that moves other atoms, or turns whole molecules, can give another size or the opposite sign.", "Protons move on this route. One that turns whole molecules or groups right over isn't tried, and may be far easier, with a polarisation of another size or the opposite sign.", "The reference was relaxed with its symmetry held, and is given with its own axes, origin and order of sites.", "The reference is the top of the path. Another route could be easier.", "The ideal field comes from the path's steepest slope of the energy against the polarisation, with the whole crystal turning over at once. Real crystals switch at far lower fields, by moving the walls between domains, if they don't break down first.", "Of six far references that were found, DFT was given only the one that a learned potential, PET-OMat, chose after relaxing each itself. No value here is the potential's.", "References were sought only in the crystal's primitive cell. An antipolar order that needs a larger cell wasn't tried, and could lie far lower, even below the crystal.", "The remaining notes are on the crystal's structure and ground state.", "The gap in r²SCAN is typically 20 to 30% too narrow, by our tests."], "caution": "Some of these results are doubtful; see the notes after them.", "values": {"spontaneous_polarisation_μC_per_cm2": null, "switching_barrier_upper_bound_meV_per_atom": 102, "polar_well_depth_upper_bound_meV_per_atom": 102, "ideal_switching_field_upper_bound_MV_per_cm": 181, "polarisation_by_this_route_μC_per_cm2": 16.8, "its_components_along_the_axes_μC_per_cm2": {"b": -16.8}, "quanta_between_branches_μC_per_cm2": {"b": 37.8}, "shifts_along_the_polarisation_Å": {"Li1": 0.01, "Li2": -0.03, "H1": 0.55, "H2": 0.58, "S": -0.05, "O1": -0.59, "O2": 0.53, "O3": 0.27, "O4": 0.19, "O5": -0.4}, "reference_band_gap_eV": 5.48, "reference_energy_above_the_crystal_meV_per_atom": 102, "reference_structure": {"space_group": "P2_1/m", "cell": {"a": 5.456, "b": 4.896, "c": 7.988, "beta": 109.24}, "sites": [["Li", "2e", 0.3168, 0.25, 0.4665], ["Li", "2e", 0.6157, 0.25, 0.8506], ["H", "2a", 0, 0, 0], ["H", "2e", 0.1163, 0.25, 0.8862], ["S", "2e", 0.671, 0.25, 0.2763], ["O", "2e", 0, 0.25, 0.9548], ["O", "2e", 0.5948, 0.25, 0.0828], ["O", "2e", 0.9524, 0.25, 0.3578], ["O", "4f", 0.4482, 0.5097, 0.6657]]}}, "structure": {"cell": {"a": 5.457, "b": 4.822, "c": 8.134, "beta": 107.04}, "sites": [["Li", "2a", 0.0593, 0, 0.3953], ["Li", "2a", 0.1958, 0.51, 0.0067], ["H", "2a", 0.4714, 0.8897, 0.3152], ["H", "2a", 0.4926, 0.633, 0.5489], ["S", "2a", 0.2088, 0.0125, 0.7918], ["O", "2a", 0.0649, 0.1243, 0.6209], ["O", "2a", 0.1025, 0.1336, 0.9241], ["O", "2a", 0.1759, 0.707, 0.7899], ["O", "2a", 0.4136, 0.9631, 0.4088], ["O", "2a", 0.481, 0.0868, 0.8289]], "relaxed_in": "r²SCAN", "starting_structure": "a measured one from the Crystallography Open Database"}, "ground_state": {"method": "r²SCAN", "program": "dft", "energy_above_hull_meV_per_atom": 0, "magnetic_order": "none"}, "notes_on_the_results": {"notes": ["The polarisation is given as this route's and not as the crystal's, since the route carries so little charge for its barrier that a field is unlikely to drive it.", "The shifts of the crystal's sites run from the reference to the crystal, and are measured from the mean of the O atoms. The largest shift in any direction is 0.99 Å, of H.", "The path has a gap at every point that was calculated.", "Another reference, in space group P2_1/m, lies 305 meV per atom above the crystal. Its unrelaxed path's barrier is 305 meV per atom. By that route the polarisation would be 73.5 μC/cm² along −b, since other atoms end in other places, and so more or less charge is carried across the crystal.", "The search went on to far references, which take a large shear, or a shift of over 1.2 Å for some atom or 0.56 Å as a root mean square. Their paths' values are printed only for comparison, since a real crystal may well not switch by so long a route.", "A far one, in space group Cmcm, lies 109 meV per atom above the crystal. Its unrelaxed path's barrier is 109 meV per atom, and it carries 2.0 μC/cm²."]}, "run_times": {"this_property": ["r²SCAN relaxation, 10 runs (20 atoms): from 6 s (50 k-points, 2 steps) to 28 s (48 k-points, 24 steps) on 16 vCPUs (AMD EPYC), summing to 2.0 min.", "r²SCAN single point, 4 runs (20 atoms): from 7 s (210 k-points) to 12 s (192 k-points) on 16 vCPUs (AMD EPYC), summing to 36 s.", "r²SCAN single point with band energies, 3 runs (20 atoms): from 7 s (50 k-points, bands at 117 k-points) to 10 s (48 k-points, bands at 121 k-points) on 16 vCPUs (AMD EPYC), summing to 26 s.", "r²SCAN single point with band energies, 4 runs (20 atoms): from 8 s (48 k-points, bands at 21 k-points) to 13 s (50 k-points, bands at 30 k-points) on 4 vCPUs (AMD EPYC), summing to 41 s.", "r²SCAN single point with Berry-phase polarisation, 25 runs (20 atoms): from 11 s (105 k-points) to 24 s (5×5×5 k-mesh) on 4 vCPUs (AMD EPYC), summing to 6.6 min.", "r²SCAN single point with Berry-phase polarisation, 6 runs (20 atoms, 5×5×5 k-mesh): 7 to 10 s each on 16 vCPUs (AMD EPYC), summing to 51 s.", "The learned potential PET-OMat, screening of polarisation-switching paths (20 atoms, 6 paths): 29 s on 4 vCPUs (Intel Xeon).", "Together these used 94 vCPU-minutes."]}}